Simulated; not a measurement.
{"material": "amorphous C₅₂Si₂₄H₁₉O₅ at 2.405 g/cm³", "nominal_atomic_percent": {"C": 52.0, "H": 19.0, "O": 5.0, "Si": 24.0}, "how_its_cells_were_made": "Learned potentials (NEPs) cooled 6 melts of about 116 atoms (starting temperature 3800 to 4000 K) at 8.3 to 33 K/ps, at the stated density. Of several coolings of each, the amorphous one of lowest energy was annealed by the learned potential PET-MAD. The amorphous ones were 3 from NEP89 and 3 from the NEP fitted to PBEsol. VASP, in r²SCAN+rVV10 without spin, then relaxed each glass's atoms at 0 K. Springs hindered gas molecules from forming while it was hot, and O from bonding to C or H. The density is an input. So fast a quench leaves far more dangling bonds than a real film has, and the composition may really crystallise or unmix.", "cell": "Number 3 of 6. One cell's values scatter about the glass's.", "atoms_in_the_cell": {"C": 59, "H": 22, "O": 5, "Si": 27}, "structure": {"method": "A learned potential's quench, last relaxed in r²SCAN+rVV10 by our DFT code.", "cubic_cell_side_angstrom": 10.271, "positions_angstrom": {"C": [[0.76, 2.41, 4.27], [3.48, 1.62, 3.95], [2.78, 0.79, 0.59], [3.75, 9.77, 6.26], [2.03, 3.2, 0.85], [8.49, 0.22, 2.04], [3.09, 4.47, 4.24], [9.18, 2.67, 6.21], [5.13, 1.05, 8.61], [4.4, 2.06, 9.55], [1.34, 9.88, 3.63], [2.8, 2.56, 6.71], [6.84, 4.18, 4.17], [4.28, 6.57, 2.56], [10.04, 1.62, 7.0], [6.27, 8.6, 10.01], [4.59, 8.9, 3.21], [8.28, 9.36, 2.94], [0.09, 5.48, 8.18], [5.81, 4.12, 10.03], [6.03, 8.56, 3.65], [4.2, 0.69, 1.16], [1.9, 2.85, 9.53], [3.45, 3.94, 0.88], [7.75, 4.84, 5.23], [2.91, 1.66, 9.56], [9.69, 8.94, 5.82], [5.44, 2.44, 5.93], [0.97, 9.49, 10.15], [1.5, 5.46, 7.69], [0.42, 1.36, 1.01], [8.3, 4.37, 8.6], [3.31, 8.87, 9.88], [0.11, 0.24, 0.22], [7.59, 0.0, 0.91], [1.13, 4.05, 1.76], [7.19, 8.93, 0.84], [9.28, 5.29, 2.3], [1.81, 1.68, 1.38], [2.33, 9.67, 0.13], [8.64, 2.2, 4.87], [6.98, 9.78, 3.76], [10.25, 4.63, 1.38], [0.31, 7.42, 3.26], [4.66, 3.25, 0.21], [5.01, 1.89, 0.74], [9.55, 6.63, 8.3], [9.76, 4.25, 8.49], [6.19, 3.19, 7.1], [6.49, 7.65, 2.55], [7.79, 8.19, 1.98], [0.83, 8.7, 6.22], [6.31, 0.88, 3.3], [8.27, 1.84, 9.08], [9.6, 2.19, 3.9], [5.55, 6.79, 1.97], [7.89, 2.89, 1.46], [8.41, 5.97, 4.84], [3.72, 7.68, 3.46]], "H": [[9.99, 4.61, 0.32], [4.65, 8.86, 2.12], [9.04, 8.07, 6.03], [3.74, 7.4, 4.53], [2.71, 1.01, 8.7], [2.09, 6.27, 8.14], [6.79, 8.62, 9.04], [5.77, 7.65, 10.09], [6.01, 8.03, 4.62], [9.89, 3.48, 5.96], [3.7, 9.07, 7.11], [7.25, 9.9, 4.81], [1.51, 5.68, 6.61], [1.06, 8.05, 7.06], [9.94, 7.61, 8.08], [0.65, 8.67, 9.53], [7.87, 6.45, 4.0], [3.13, 5.39, 4.83], [3.05, 7.94, 9.4], [4.54, 9.42, 5.6], [3.22, 4.85, 0.3], [5.85, 4.66, 4.14]], "O": [[8.87, 9.51, 8.44], [7.4, 0.5, 6.8], [7.54, 6.31, 0.08], [6.33, 6.05, 8.01], [3.96, 4.78, 8.04]], "Si": [[9.0, 0.03, 6.97], [2.55, 3.9, 8.01], [3.78, 2.95, 5.12], [6.82, 1.59, 7.94], [9.41, 7.07, 1.66], [9.88, 9.04, 3.94], [4.24, 1.22, 6.9], [1.9, 8.22, 3.25], [1.31, 1.73, 5.98], [6.38, 5.48, 0.94], [6.72, 2.26, 4.55], [5.54, 4.58, 8.24], [1.88, 1.34, 3.26], [7.86, 6.1, 8.75], [4.5, 0.5, 3.06], [10.27, 2.51, 8.72], [8.72, 0.25, 9.72], [10.04, 5.81, 3.96], [7.89, 3.84, 6.84], [4.85, 9.84, 9.91], [7.57, 3.29, 9.94], [7.63, 4.41, 2.46], [6.65, 1.52, 1.55], [9.27, 1.87, 2.1], [1.32, 4.09, 3.71], [3.77, 4.85, 2.57], [2.03, 9.86, 5.5]]}}, "density": {"method": "It's an input.", "g_per_cm3": 2.4}, "pressure": {"method": "The static pressure at that density, in r²SCAN+rVV10 by our DFT code.", "known_error": "It was within 1.5 GPa of VASP's in 19 films. It depends on the quench, and isn't a prediction of a deposited film's stress.", "gpa": 3.3}, "thermal_conductivity": {"method": "Calculated by the harmonic theory of Allen and Feldman, in r²SCAN+rVV10 without spin, by our plane-wave PAW DFT code. That relaxed the cell's atoms again at its volume, to 0.003 eV/Å, and found its force constants by perturbation theory, at 500 eV and the k-point (¼, ¼, ¼). They were interpolated to 4×4×4 wavevectors. The long-ranged forces of the Born charges are left out in this cell, where the filled and empty levels at that k-point, which may be a defect's, lie within 0.5 eV, and the levels there are smeared by 0.05 eV. A mode's diffusivity sums its couplings to the others by the heat flux, and we gave that sum's delta function a Gaussian's standard deviation of 2.1 meV, which is four spacings of the lower half of the modes. The modes have Bose–Einstein statistics, and the structure is frozen at every temperature. Anharmonicity, the long free paths of sound waves, any electrons' heat and a film's interfaces are left out.", "known_error": "It failed its check, and can read far too low. For 17 films of silicon nitride, silicon and carbon at room temperature, it gave a median 0.7 of the measured value, and 0.4 to 1.0 for eight in ten. It told them apart no better than one constant does. Hydrogenated silicon came out at a third of the measured value, and a bulk diamond-like carbon at under a tenth. Three carbon films read 0.8 to 1.5 at room temperature, and 0.4 to 0.9 at 100 K.", "cautions": ["Some of these results are doubtful; see the notes after them."], "at_300_k_w_per_m_k": 0.877, "along_x_y_and_z_at_300_k_w_per_m_k": [1.17, 0.651, 0.806], "by_temperature_w_per_m_k": {"100 K": 0.363, "150 K": 0.559, "200 K": 0.702, "250 K": 0.804, "300 K": 0.877, "400 K": 0.97, "500 K": 1.02, "600 K": 1.06}, "notes_on_the_results": {"cautions": ["In this cell, halving or doubling the Gaussian changes the value at 100 K by 15%."]}}, "run_times": ["r²SCAN+rVV10 relaxation, perturbation theory and Allen–Feldman sums in our DFT code (113 atoms): 472 s on 16 vCPUs (AMD EPYC)."]}